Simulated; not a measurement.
{"material": "amorphous SiO₂/largely crystalline HfO₂ with an oxide layer of 75% Ca and 25% La", "family": "dipole layers between amorphous silica and largely crystalline hafnia", "design": {"dopant": "La", "codopant": "Ca", "share": 75}, "added_cations_1e14_per_cm2": {"Ca": 5.44, "La": 1.81}, "method": "Learned potentials made this structure. NEP89 quenched the two films, and PET-MAD relaxed them, and then, with every mass set to 25 u, melted the middle of the stack at 5000 K, held it at 3200 K for 4.5 ps, cooled it to 1400 K in 9 ps and then to 100 K, and relaxed it. r²SCAN at 500 eV (PAW, Γ point, dipole correction) then relaxed it for up to 12 steps, towards 0.12 eV/Å. Atoms tagged 0 stayed where the potentials put them, and those tagged 2 moved as one body. The undoped stacks' and crystalline oxides' values were calculated beforehand in the DFT code, with the same PAW files. A threshold shift is the vacuum step of a blank, which is the same stack with a layer of HfO₂, less this stack's.", "check_against_measurements": "This method missed its check: for six elements, differences between mean shifts were 0.32 V off, where 0.25 was allowed and predicting no change gives 0.44. That supports a large change's direction, and not its size. The other quantities are unchecked. No measured shift was compared for Ca.", "limits": "There is no silicon channel, gate metal or fixed charge, and the layer was put at the interface by hand. The potentials have no explicit long-range electrostatics. PET-MAD's energies favour large dipoles more than r²SCAN's do, so it probably exaggerates differences between layers. The slab's free faces can set its gap. The melt's height is fixed by an assumed volume for each oxide, which the added thickness mostly repeats.", "note": "This is one small glass. Its step scatters from glass to glass by 0.6 to 1.2 V, depending on the layer, so only the mean of many is a prediction. A state's shares are as the DFT code divides it among the atoms, and another division would give other shares.", "zero_of_the_shifts": "The blank only adds HfO₂ to HfO₂, which should shift nothing, yet its vacuum step lies 0.26 ± 0.05 V from that of the stack with no layer, for an unknown cause. So the zero of these shifts is unsure by about that much, and those from the blank were mostly more negative than the measured ones.", "threshold_shift_of_all_cells_V": {"mean": -0.811, "standard_error": 0.077, "cells": 128, "mean_from_the_stack_with_no_layer": -0.547}, "r2SCAN": {"vacuum_step_hafnia_less_silica_eV": -0.942, "slab_gap_eV": 3.916, "highest_filled_state_shares": {"O": 0.93, "Si": 0.03, "Hf": 0.0, "Ca": 0.03, "La": 0.01}, "lowest_empty_state_shares": {"O": 0.41, "Si": 0.0, "Hf": 0.58, "Ca": 0.0, "La": 0.0}, "threshold_shift_V": -0.324, "largest_force_left_eV_per_angstrom": 0.073, "dopants": {"Ca": {"effective_coordination_number": 4.69, "oxygen_bond_angstrom": 2.311, "share_of_its_oxygens_on_Si": 0.58, "share_of_its_oxygens_on_Hf": 0.46}, "La": {"effective_coordination_number": 5.9, "oxygen_bond_angstrom": 2.465, "share_of_its_oxygens_on_Si": 0.58, "share_of_its_oxygens_on_Hf": 0.33}}, "Si_O_Si_bridges": 42, "oxygens_on_one_Si": 12, "O_O_bonds": 0}, "structure_from_the_learned_potentials": {"cell_angstrom": [10.5, 10.5, 29.0], "elements": "O O Si O O O O O O Si Si O Si Si Si O O O Si O O O Si O O O Si Si O O Si O O O Si O Si O O Si O O O O O Si O Si O Si Si O O Si Si Si O O O O O Si O O O O Si Si O O O O Hf O O Hf Hf O O Hf O O O Hf O O O O O O O O O Hf O O O Hf Hf O O Hf O Hf O O Hf O Hf O Hf O O O Hf O Hf Hf O O O O O Hf Hf O Hf Hf Hf Hf O O O O O O Hf O O O O Hf O O O Ca Ca Ca La O O O Ca O Ca O O O O Ca La", "tags": "01111011100000101111101111100001011011100010001001100011011011101101010121122121111122211211222211222111122221212111122222112112111111221122222211111111111111111", "positions_angstrom": [[4.499, 5.243, 8.231], [1.914, 2.749, 10.0], [4.493, 7.889, 15.941], [6.113, 6.362, 9.931], [2.534, 0.75, 11.548], [5.368, 9.921, 8.061], [8.538, 7.066, 13.994], [9.245, 0.214, 10.17], [0.278, 8.434, 9.612], [0.792, 3.009, 8.882], [7.914, 2.068, 6.607], [8.447, 5.785, 8.741], [2.76, 0.124, 5.867], [0.438, 2.083, 6.097], [7.734, 6.63, 9.978], [2.792, 8.955, 5.454], [2.62, 8.853, 12.42], [8.105, 8.207, 9.878], [2.082, 8.873, 14.045], [8.197, 6.055, 11.445], [9.737, 8.791, 11.89], [0.823, 3.657, 5.712], [3.442, 9.933, 11.468], [5.997, 3.75, 10.145], [6.086, 1.128, 10.051], [8.073, 2.362, 11.325], [1.768, 2.132, 11.495], [3.788, 9.513, 8.254], [1.086, 4.467, 8.163], [6.609, 2.054, 5.602], [2.963, 7.455, 6.284], [3.356, 8.373, 14.933], [4.731, 3.863, 5.977], [3.82, 5.028, 17.907], [5.097, 5.098, 9.784], [4.02, 1.155, 5.448], [3.148, 4.703, 12.359], [9.405, 4.664, 13.318], [4.85, 10.193, 12.206], [8.201, 5.135, 7.284], [9.337, 1.757, 5.854], [6.716, 5.608, 6.715], [0.166, 1.852, 11.819], [8.079, 3.522, 7.311], [2.84, 0.066, 7.486], [6.01, 0.874, 8.477], [4.212, 4.689, 13.64], [5.057, 2.26, 6.135], [9.622, 5.495, 6.513], [9.45, 1.721, 10.685], [6.465, 2.421, 10.942], [3.342, 8.028, 7.761], [1.396, 0.926, 5.407], [5.08, 5.308, 6.702], [8.274, 5.795, 13.059], [5.474, 5.091, 14.589], [7.493, 1.018, 7.798], [2.576, 3.14, 12.479], [3.838, 7.729, 17.465], [1.676, 6.366, 6.301], [3.922, 5.062, 10.936], [5.738, 0.665, 13.176], [9.849, 2.848, 9.595], [4.261, 6.503, 5.904], [3.563, 9.495, 9.91], [6.831, 5.104, 13.659], [0.707, 5.04, 6.651], [9.498, 9.05, 10.303], [0.707, 1.94, 7.679], [1.923, 5.65, 12.645], [5.08, 1.998, 7.748], [7.239, 0.153, 13.419], [9.092, 4.78, 22.054], [5.571, 10.362, 19.948], [7.347, 7.908, 18.071], [3.841, 2.193, 23.16], [7.341, 2.194, 23.162], [1.841, 3.587, 15.919], [5.59, 6.142, 23.535], [2.074, 9.116, 18.319], [2.052, 10.304, 19.934], [3.905, 2.507, 17.64], [9.094, 5.079, 19.759], [9.154, 9.049, 18.171], [0.337, 8.916, 21.778], [9.094, 3.338, 23.584], [3.84, 8.915, 21.775], [5.698, 8.926, 16.201], [9.101, 4.765, 16.136], [3.845, 6.194, 21.576], [5.271, 6.561, 15.306], [0.422, 7.932, 17.881], [7.335, 8.914, 21.777], [9.085, 10.028, 22.061], [7.339, 6.196, 21.576], [9.086, 0.894, 23.534], [2.106, 5.046, 19.9], [0.398, 6.463, 19.419], [5.588, 10.032, 22.064], [7.345, 3.665, 21.768], [2.09, 3.335, 23.578], [0.266, 1.297, 19.462], [2.099, 2.328, 19.494], [5.586, 3.83, 18.061], [9.054, 2.397, 19.686], [0.341, 6.196, 21.575], [5.593, 4.782, 22.053], [5.589, 0.897, 23.541], [0.338, 7.439, 23.164], [9.139, 10.345, 19.856], [3.839, 7.44, 23.164], [7.359, 2.681, 17.763], [9.085, 8.584, 23.589], [5.566, 5.024, 19.882], [9.035, 3.941, 17.983], [2.219, 7.6, 19.627], [7.346, 6.468, 19.505], [0.339, 2.192, 23.158], [2.088, 6.14, 23.531], [3.843, 3.664, 21.766], [2.089, 0.893, 23.531], [0.337, 0.945, 21.575], [5.462, 7.575, 19.646], [7.362, 1.332, 19.469], [7.335, 7.439, 23.165], [7.273, 10.429, 18.018], [2.074, 3.8, 17.998], [2.088, 10.027, 22.059], [5.639, 9.107, 18.333], [3.837, 6.314, 19.45], [3.818, 10.244, 18.017], [5.567, 4.001, 15.771], [1.474, 10.281, 14.537], [0.196, 2.659, 17.837], [3.847, 0.945, 21.577], [2.089, 8.583, 23.587], [3.852, 1.247, 19.403], [0.552, 5.229, 17.839], [7.336, 0.945, 21.578], [0.341, 3.665, 21.764], [5.586, 8.586, 23.593], [2.093, 4.779, 22.053], [9.089, 6.142, 23.533], [5.592, 3.34, 23.579], [5.807, 2.187, 12.405], [3.793, 2.635, 15.245], [0.566, 1.394, 15.959], [7.675, 6.826, 16.083], [0.459, 5.456, 15.011], [0.906, 7.769, 14.117], [5.115, 0.997, 14.614], [7.171, 5.264, 17.898], [1.021, 7.381, 11.454], [9.128, 1.264, 15.048], [7.1, 0.349, 15.818], [5.571, 2.384, 19.57], [0.465, 10.466, 17.87], [8.795, 8.947, 16.189], [9.16, 7.572, 19.661], [8.236, 2.767, 13.775], [9.43, 9.46, 14.008]]}, "structure_after_r2SCAN": {"cell_angstrom": [10.5, 10.5, 29.0], "elements": "O O Si O O O O O O Si Si O Si Si Si O O O Si O O O Si O O O Si Si O O Si O O O Si O Si O O Si O O O O O Si O Si O Si Si O O Si Si Si O O O O O Si O O O O Si Si O O O O Hf O O Hf Hf O O Hf O O O Hf O O O O O O O O O Hf O O O Hf Hf O O Hf O Hf O O Hf O Hf O Hf O O O Hf O Hf Hf O O O O O Hf Hf O Hf Hf Hf Hf O O O O O O Hf O O O O Hf O O O Ca Ca Ca La O O O Ca O Ca O O O O Ca La", "tags": "01111011100000101111101111100001011011100010001001100011011011101101010121122121111122211211222211222111122221212111122222112112111111221122222211111111111111111", "positions_angstrom": [[4.499, 5.243, 8.231], [1.948, 2.759, 9.955], [4.523, 8.043, 15.691], [6.101, 6.456, 9.842], [2.653, 0.856, 11.531], [5.368, 9.921, 8.061], [8.622, 7.213, 13.818], [9.22, 0.292, 10.177], [0.263, 8.629, 9.272], [0.792, 3.009, 8.882], [7.914, 2.068, 6.607], [8.447, 5.785, 8.741], [2.76, 0.124, 5.867], [0.438, 2.083, 6.097], [7.717, 6.757, 9.85], [2.792, 8.955, 5.454], [2.548, 8.899, 12.264], [8.096, 8.324, 9.667], [2.069, 8.996, 13.886], [8.225, 6.258, 11.291], [9.863, 8.71, 11.631], [0.823, 3.657, 5.712], [3.446, 9.978, 11.416], [6.024, 3.825, 10.16], [6.094, 1.178, 10.035], [8.071, 2.43, 11.318], [1.797, 2.18, 11.46], [3.788, 9.513, 8.254], [1.086, 4.467, 8.163], [6.609, 2.054, 5.602], [2.963, 7.455, 6.284], [3.418, 8.597, 14.7], [4.731, 3.863, 5.977], [3.924, 5.232, 17.556], [5.13, 5.152, 9.752], [4.02, 1.155, 5.448], [3.114, 4.815, 12.223], [9.419, 4.81, 13.084], [4.859, 10.143, 12.14], [8.201, 5.135, 7.284], [9.337, 1.757, 5.854], [6.716, 5.608, 6.715], [0.216, 1.858, 11.784], [8.079, 3.522, 7.311], [2.84, 0.066, 7.486], [6.01, 0.874, 8.477], [4.214, 4.83, 13.454], [5.057, 2.26, 6.135], [9.622, 5.495, 6.513], [9.443, 1.794, 10.708], [6.482, 2.471, 10.933], [3.342, 8.028, 7.761], [1.396, 0.926, 5.407], [5.08, 5.308, 6.702], [8.327, 5.969, 12.861], [5.502, 5.252, 14.339], [7.493, 1.018, 7.798], [2.548, 3.259, 12.418], [3.86, 7.898, 17.195], [1.676, 6.366, 6.301], [3.898, 5.154, 10.823], [5.762, 0.641, 13.067], [9.86, 2.902, 9.604], [4.261, 6.503, 5.904], [3.516, 9.497, 9.876], [6.842, 5.335, 13.414], [0.707, 5.04, 6.651], [9.511, 9.133, 10.098], [0.707, 1.94, 7.679], [1.896, 5.792, 12.438], [5.08, 1.998, 7.748], [7.222, 0.016, 13.225], [9.183, 5.016, 21.707], [5.655, 10.596, 19.622], [7.446, 8.139, 17.812], [3.931, 2.429, 22.813], [7.431, 2.43, 22.815], [1.956, 3.758, 15.616], [5.68, 6.378, 23.188], [2.16, 9.317, 17.986], [2.135, 10.529, 19.586], [3.999, 2.709, 17.322], [9.18, 5.294, 19.456], [9.26, 9.256, 17.862], [0.427, 9.152, 21.431], [9.184, 3.574, 23.237], [3.931, 9.152, 21.428], [5.804, 8.986, 15.935], [9.199, 4.545, 15.76], [3.935, 6.43, 21.229], [5.238, 6.684, 15.079], [0.514, 8.134, 17.557], [7.425, 9.151, 21.43], [9.176, 10.264, 21.714], [7.429, 6.432, 21.229], [9.176, 1.13, 23.187], [2.19, 5.268, 19.532], [0.488, 6.675, 19.073], [5.679, 10.268, 21.718], [7.435, 3.902, 21.421], [2.18, 3.571, 23.231], [0.381, 1.49, 19.122], [2.206, 2.547, 19.178], [5.69, 4.032, 17.742], [9.15, 2.607, 19.34], [0.431, 6.432, 21.228], [5.684, 5.018, 21.706], [5.68, 1.133, 23.194], [0.428, 7.675, 22.818], [9.236, 10.568, 19.521], [3.929, 7.676, 22.817], [7.439, 2.863, 17.441], [9.175, 8.82, 23.242], [5.675, 5.247, 19.521], [9.148, 4.092, 17.712], [2.297, 7.821, 19.311], [7.449, 6.657, 19.166], [0.429, 2.429, 22.811], [2.179, 6.376, 23.184], [3.933, 3.9, 21.419], [2.179, 1.129, 23.184], [0.427, 1.181, 21.228], [5.538, 7.783, 19.333], [7.444, 1.544, 19.137], [7.426, 7.676, 22.818], [7.349, 10.62, 17.728], [2.17, 3.993, 17.671], [2.179, 10.263, 21.712], [5.728, 9.31, 18.057], [3.915, 6.532, 19.098], [3.917, 10.431, 17.688], [5.725, 4.106, 15.45], [1.489, 10.443, 14.272], [0.322, 2.839, 17.534], [3.937, 1.181, 21.23], [2.179, 8.819, 23.24], [3.945, 1.459, 19.059], [0.573, 5.412, 17.49], [7.426, 1.182, 21.231], [0.431, 3.901, 21.417], [5.676, 8.823, 23.246], [2.183, 5.015, 21.706], [9.18, 6.378, 23.186], [5.682, 3.576, 23.232], [5.757, 2.185, 12.35], [3.89, 2.737, 14.947], [0.586, 1.619, 15.609], [7.583, 7.214, 15.779], [0.523, 5.583, 14.712], [0.925, 7.898, 14.096], [5.177, 1.002, 14.516], [7.313, 5.478, 17.527], [1.152, 7.479, 11.0], [9.128, 1.406, 14.768], [7.208, 0.446, 15.551], [5.658, 2.609, 19.25], [0.556, 10.665, 17.526], [8.838, 9.162, 15.893], [9.268, 7.78, 19.338], [8.162, 3.28, 14.209], [9.479, 9.632, 13.694]]}, "run_times": ["melt and quench of 2 cells with the learned potential PET-MAD, 64 runs (161 atoms): 1,942 to 5,912 s each on 4 vCPUs (AMD EPYC, Intel Xeon).", "r²SCAN relaxation, 128 runs (161 atoms): 113 to 760 s each on 16 vCPUs (AMD EPYC, Intel Xeon).", "HSE06 single point, 4 runs (161 atoms): 579 to 783 s each on 16 vCPUs (AMD EPYC, Intel Xeon)."]}